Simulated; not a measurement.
{"formula": "Ra2CuAmO6", "space_group": "I4/mmm", "property": "magnetic ordering temperature, exchange couplings and magnons", "method": {"name": "r²SCAN+U (U = 3 eV on Cu) fit to collinear orders' energies, with a classical Monte Carlo", "program": "The DFT code and UppASD 6.0.2", "known_error": "Our tests had too few crystals with such spins to give its error."}, "notes": ["The Curie–Weiss temperature is much rougher than an ordering temperature, and can have the wrong sign where couplings compete.", "With a U the couplings and magnons may still be too strong. Classical spins order too low, which can hide that in the temperature.", "The remaining notes are on the crystal's structure and ground state.", "Nearly all the compounds of Am and Ra from which the hull is built are copies of like elements' compounds, so a missing competing phase is likelier than usual.", "A partly filled 5f shell has several states in r²SCAN, and a calculation can end in one that is up to 0.1 eV per atom above the lowest, with another gap and another ranking of the magnetic orders. In our tests against measurement, r²SCAN bound trivalent americium too weakly, by about 0.8 eV for each Am atom, and tetravalent by 0.4. So it can make americium divalent where it really isn't.", "The ground state's moments on americium are the spins alone, without the orbital moments that spin–orbit coupling brings. In trivalent americium, the usual kind, the orbital moment cancels the spin, so americium may really have no moment.", "r²SCAN puts the filled 5f levels of americium too high and the empty ones too low, so the real gap may be much wider than r²SCAN's, as it was by 1.5 to 2 eV in our tests of three dioxides.", "r²SCAN+U can choose the wrong magnetic order, or give one to a crystal that really has none."], "caution": "Some of these results are doubtful; see the notes after them.", "structure": {"cell": {"a": 5.811, "c": 9.029}, "sites": [["Ra", "4d", 0, 0.5, 0.25], ["Cu", "2a", 0, 0, 0], ["Am", "2b", 0, 0, 0.5], ["O", "4e", 0, 0, 0.2818], ["O", "8h", 0.2406, 0.2406, 0]], "relaxed_in": "r²SCAN+U (U = 3 eV on Cu)", "starting_structure": "a guess, made by putting other elements into another crystal's structure, with its cell estimated from like compounds, by learned potentials and a fit to DFT's volumes"}, "values": {"neel_temperature_K": null}, "ground_state": {"method": "r²SCAN+U", "program": "dft", "energy_above_hull_meV_per_atom": 0, "magnetic_order": "antiferromagnetic"}, "notes_on_the_results": {"notes": ["Because of the f moments of Am, none of the figures below is given as a value.", "The couplings are from the energies of collinear orders, with the relaxed crystal held. 16 runs were made, in cells of up to 20 atoms, of which 1 is left out, for moments that changed their sizes or directions. The k-meshes have 64 to 125 points. The order's distortion, which is averaged out of the structure, is left out of these runs too. It lowers the calculated order, so the model can understate that order's stability and its ordering temperature.", "They are fitted to E = −Σ J e·e over pairs of unit vectors, so a positive J favours parallel spins. There are 7 couplings, out to 7.4 Å, which take in those of longer bonds. Of the couplings, 4 are too small to tell from none, and taken as none. The fit misses the energies by 4.1 meV per spin, where those energies span 150 meV per spin. So large a misfit could hide weak couplings that matter, so the results are rough. The spins are Cu 1.0 and Am 3.0 μB, by the orders' net moments. Spin–orbit coupling is left out, and the functional describes the f moments of Am badly, so what follows may be far from the truth.", "The chief couplings in meV, each with the first atom's number of such neighbours and how their spins lie: Cu–Am +36.5 (4 at 4.11 Å, parallel), −3.6 (2 at 4.51 Å, opposed); Cu–Cu +5.7 (4 at 5.81 Å, parallel).", "All of one atom's couplings add up to: Cu +176, Am +153 meV. In such a sum each counts as positive where it favours this order. In the model, parallel spins lie 7.2 meV per spin above this order, with the structure held.", "In the model this order is stable against every small turn, so no spiral, canting or other order lies lower.", "In a classical Monte Carlo (UppASD) it orders at 396 K, against 639 K in mean field. The Curie–Weiss temperature is +331 K for these classical spins.", "Magnons, by UppASD's linear spin-wave theory without anisotropy: their band is 402 meV wide, and long waves travel at 15 km/s in the fastest direction and 4.9 in the slowest. The highest magnons lie above this calculation's gap of about 0.40 eV, though the theory assumes that they lie far below the electrons' own excitations. So their bandwidth may be far too high.", "With the same couplings, quantum spins that all had one S would have mean-field and Curie–Weiss temperatures (S + 1)/S times as large as these classical ones. But the model's moments differ in size, and if the real spins do too, no such factor holds.", "The remaining notes are on the crystal's structure and ground state.", "A distortion to a lower symmetry strains the crystal by up to 0.4% and shifts atoms by up to 0.04 Å, which is averaged out in the structure that is given."]}, "run_times": {"this_property": ["r²SCAN+U single point, 12 runs (spin-polarised): from 62 s (10 atoms, 5×5×5 k-mesh) to 4.5 min (20 atoms, 64 k-points) on 4 vCPUs (Intel Xeon), summing to 37 min.", "r²SCAN+U single point, 4 runs (20 atoms, 64 k-points, spin-polarised): 45 s to 2.3 min each on 16 vCPUs, summing to 5.6 min.", "UppASD, classical Heisenberg Monte Carlo temperature scan with the model's ground state and spin waves (4 spins and 16 couplings per cell, supercells of some thousands of spins): 23 s on 16 vCPUs (AMD EPYC).", "Together these used 4.1 vCPU-hours."]}}